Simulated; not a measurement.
{"formula": "Li3VF6", "space_group": "C2/c", "property": "band gap", "method": {"name": "HSE06, without phonons or spin–orbit coupling", "program": "dft", "known_error": "In our tests on 44 magnetic insulators of 3d metals, HSE06 missed the measured gap, mostly an edge of absorption, by 0.7 eV on average, and was usually too wide."}, "notes": ["Excitations within a partly filled d shell can absorb light far below this gap.", "Coordinates of k are in the reciprocal axes of the conventional cell.", "The remaining notes are on the crystal's structure and ground state.", "r²SCAN+U can choose the wrong magnetic order, or give one to a crystal that really has none."], "caution": "The crystal's structure or ground state is in some doubt; see the notes after the results.", "values": {"band_gap_eV": 3.64, "gap_type": "direct", "valence_top_at": "zone-boundary point k = (1, 0, 0)", "conduction_bottom_at": "zone-boundary point k = (1, 0, 0)", "least_direct_gap_eV": 3.64, "sizes_of_the_largest_moments_within_atomic_spheres_μB": {"V": 1.53}}, "structure": {"cell": {"a": 14.233, "b": 8.624, "c": 10.052, "beta": 96.78}, "sites": [["Li", "4e", 0, 0.1869, 0.25], ["Li", "8f", 0.0225, 0.3497, 0.5268], ["Li", "8f", 0.1415, 0.1497, 0.7759], ["Li", "8f", 0.1687, 0.3081, 0.047], ["Li", "8f", 0.202, 0.1444, 0.4296], ["V", "4a", 0, 0, 0], ["V", "8f", 0.1622, 0.4983, 0.2923], ["F", "8f", 0.0732, 0.0045, 0.1714], ["F", "8f", 0.0737, 0.1726, 0.4313], ["F", "8f", 0.0784, 0.1626, 0.9399], ["F", "8f", 0.0812, 0.4849, 0.9395], ["F", "8f", 0.09, 0.3399, 0.1923], ["F", "8f", 0.0969, 0.338, 0.6916], ["F", "8f", 0.2335, 0.3353, 0.8852], ["F", "8f", 0.2421, 0.3455, 0.3912], ["F", "8f", 0.2493, 0.0225, 0.8472]], "relaxed_in": "r²SCAN+U (U = 1 eV on V)", "starting_structure": "a measured one from the Crystallography Open Database"}, "ground_state": {"method": "r²SCAN+U", "program": "dft", "energy_above_hull_meV_per_atom": 0, "band_gap_eV": 1.83, "magnetic_order": "ferromagnetic", "kind_of_order_is_decided_in_this_method": false}, "notes_on_the_results": {"notes": ["Both edges belong to the majority spin.", "The valence bands are as high at the zone-boundary point k = (0.5, 0.5, 0), to within 0.01 eV.", "The remaining notes are on the crystal's structure and ground state.", "The magnetic order is undecided, since the lowest states are too close to rank with confidence."]}, "run_times": {"this_property": ["HSE06 single point with band energies (60 atoms, 18 k-points, bands at 4 k-points, spin-polarised): 1.9 min on 32 vCPUs (AMD EPYC)."]}}